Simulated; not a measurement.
{"formula": "YSi3N5", "space_group": "P2_12_12_1", "property": "point defect", "of": {"defect": "interstitial H"}, "method": {"name": "HSE06 supercell at one k-point, with the atoms held where r²SCAN left them after a search in PBEsol, and corrected for its size", "program": "VASP 6.6.1, with our DFT code for the band gap and the permittivities, and pydefect 0.10.1 for the correction", "known_error": "Hydrogen's levels were 0.09 eV from measured ones on average in eight semiconductors, though in wide gaps it came out deep where a shallow state is also seen."}, "notes": ["Charges from +1 to −1 were calculated, in a supercell of 72 atoms whose images lie 9.1 Å apart. There, at one mean-value k-point, away from Γ, VASP relaxed eleven defect structures with PBEsol, and then, with r²SCAN, the best at each charge that the defect held. A relaxation stops, often at its first step in the second functional, once it is predicted to gain under 4 meV more in the first or 8 meV in the second, and that gain is counted. One that runs out of steps may have up to 50 meV left. The size correction (after Kumagai and Oba) uses a static permittivity of 12.4 to 17.3 by axis.", "Only its likeliest places were calculated, so a lower one may have been missed. Only the nearest neighbours are listed, so longer bonds may be left out.", "The remaining notes are on the crystal's structure and ground state.", "The gap in r²SCAN is typically 20 to 30% too narrow, by our tests."], "caution": "Some of these results are doubtful; see the notes after them.", "values": {"host_band_gap_eV": 5.14, "stable_charges": [1, -1], "transition_levels": [{"charges": "+1/-1", "above_valence_band_eV": 3.19, "below_conduction_band_eV": 1.96}]}, "structure": {"cell": {"a": 4.715, "b": 7.74, "c": 11.158}, "sites": [["Y", "4a", 0.0034, 0.0536, 0.3201], ["Si", "4a", 0.0039, 0.7914, 0.5824], ["Si", "4a", 0.0318, 0.6626, 0.8354], ["Si", "4a", 0.0412, 0.9634, 0.0399], ["N", "4a", 0.0782, 0.8431, 0.9163], ["N", "4a", 0.1812, 0.8819, 0.1693], ["N", "4a", 0.183, 0.7045, 0.6994], ["N", "4a", 0.2048, 0.4782, 0.9002], ["N", "4a", 0.2275, 0.1452, 0.9839]], "relaxed_in": "r²SCAN", "starting_structure": "a guess, made by putting other elements into another crystal's structure, and relaxing or resizing it with learned potentials"}, "ground_state": {"method": "r²SCAN", "program": "our DFT code", "energy_above_hull_meV_per_atom": 31, "magnetic_order": "none"}, "notes_on_the_results": {"notes": ["VASP then ran HSE06 on four of the defect's structures and on the perfect cell, with the atoms held. Those are the states that were stable in r²SCAN or might become so, and the hybrid hasn't tested any other charge. The valence-band top is the perfect cell's highest level, moved by r²SCAN's step from its k-point to the true top, and the gap of 5.1 eV is HSE06's by our DFT code.", "As the Fermi level rises through the gap, the defect's charge goes from +1 to −1. (+1/−1) lies 3.19 eV above the valence-band top and 1.96 eV below the conduction-band bottom. It takes more than one electron at once (negative U), and there the charge 0 lies 1.23 eV higher.", "Counting from the valence-band top, the study from r²SCAN's energies, in the same gap, has (+1/−1) at 3.18 eV.", "At a charge of +1, it has 1 N at 1.04 Å. At a charge of −1, it has 1 Si at 1.54 Å and 1 Y at 2.02 Å.", "HSE06 often makes so wide a gap too narrow, by a few tenths of an eV or, in the widest, by over 2 eV, so levels may lie further from one edge or both than is given, and one just inside the true gap may be missed."]}, "run_times": {"this_property": ["Our DFT code, r²SCAN single point (36 atoms, 30 k-points): 22 s on 4 vCPUs (AMD EPYC).", "Our DFT code, HSE06 single point with band energies (36 atoms, 18 k-points, bands at 6 k-points): 3.4 min on 16 vCPUs (AMD EPYC).", "Our DFT code, r²SCAN single point with band energies (36 atoms, 72 k-points, bands at 4 k-points): 16 s on 16 vCPUs (AMD EPYC).", "Our DFT code, r²SCAN DFPT Γ-point phonons, permittivity and Born charges with their ground state (36 atoms, 30 k-points, further k-points of its own for the field's response): 2.4 min on 16 vCPUs (AMD EPYC).", "pydefect, finite-size charge corrections, 18 runs: 2 to 3 s each on 4 vCPUs, summing to 40 s.", "Its runs, timed or not, include those on the perfect crystal, and the semilocal search for the defect's structures."]}}